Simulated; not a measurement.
{"formula": "GaTe", "space_group": "C2/m", "property": "relaxed structure and ground state", "method": {"name": "vdW-DF-cx", "program": "VASP 6.6.1", "in_general": "The crystal is relaxed with density functional theory in VASP, a plane-wave PAW code, using vdW-DF-cx, a nonlocal van der Waals functional, with spin. DFT starts from a learned potential's guess (PET-MAD or PET-OMat) where that lies near the starting structure, and from the starting structure too where the guess goes far. A few collinear magnetic orders are tried wherever a moment survives, and the relaxation keeps the starting symmetry unless such an order lowers it. All this is at 0 K, for perfectly ordered crystals, without zero-point energy, spin–orbit coupling or a Hubbard U. VASP gives the energies, forces and stresses, and our own optimiser moves the atoms and the cell, with the stress corrected for the finite cutoff.", "caveats": ["Spin–orbit coupling, which is left out, may narrow this gap. In our tests on 257 tellurides, pooled over methods from PBE and r²SCAN to hybrids and G₀W₀, it took 0.2 eV off the gap in the median, and up to 0.6."]}, "values": {"volume_Å3_per_atom": 29.8, "density_g_per_cm3": 5.5, "formation_energy_eV_per_atom": -0.308, "band_gap_eV": 0.76, "least_direct_gap_eV": 0.76, "magnetic_order": "none"}, "structure": {"cell": {"a": 17.222, "b": 4.102, "c": 10.406, "beta": 103.35}, "sites": [["Ga", "4i", 0.0635, 0, 0.0824], ["Ga", "4i", 0.258, 0, 0.7006], ["Ga", "4i", 0.3633, 0, 0.5798], ["Te", "4i", 0.0381, 0, 0.3297], ["Te", "4i", 0.3443, 0, 0.3187], ["Te", "4i", 0.3415, 0, 0.9518]], "relaxed_in": "vdW-DF-cx", "starting_structure": "a measured one from the Crystallography Open Database", "before_relaxation": {"space_group": "C2/m", "cell": {"a": 17.404, "b": 4.077, "c": 10.458, "beta": 104.44}, "sites": [["Ga", "4i", 0.0632, 0, 0.0827], ["Ga", "4i", 0.2589, 0, 0.6994], ["Ga", "4i", 0.3626, 0, 0.5809], ["Te", "4i", 0.0403, 0, 0.3274], ["Te", "4i", 0.3417, 0, 0.3223], ["Te", "4i", 0.3434, 0, 0.9487]]}}, "measured": ["Measured at an unlisted temperature: a = 17.404 Å, b = 4.077 Å, c = 10.458 Å and β = 104.44° (Julien-Pouzol et al., Acta Crystallographica B 35, 2848, 1979; COD 2107252). The relaxed volume is 0.5% smaller. In the measured cell, the relaxed fractional coordinates put every atom within 0.07 Å of its measured place."], "notes_on_the_results": {"notes": ["Relaxed GaTe: space group C2/m, 12 atoms in the primitive cell, 29.80 Å³ per atom, 5.50 g/cm³", "Neighbours: Ga1 has 1 Ga at 2.45 Å and 3 Te (2 at 2.70 and 1 at 2.71 Å) [GaTe₃, with angles of 99 and 111°]. Ga2 has 1 Ga at 2.43 Å and 3 Te at 2.68 Å [GaTe₃, with angles of 100 and 106°]. Ga3 has 1 Ga at 2.43 Å and 3 Te (1 at 2.66 and 2 at 2.69 Å) [GaTe₃, with angles of 99 and 106°]. Te1 has 3 Ga (2 at 2.69 and 1 at 2.71 Å). Te2 has 3 Ga (1 at 2.66 and 2 at 2.68 Å). Te3 has 3 Ga (1 at 2.68 and 2 at 2.70 Å).", "The strongest bonds, judged by their lengths, form layers, and the shortest contact between those is Te–Te at 3.81 Å.", "DFT ends in this structure both from the starting structure and from a learned potential's guess.", "Formation energy: −0.308 eV per atom, from α-Ga (space group Cmce) and trigonal Te (space group P3_121).", "Magnetism: no moments survive from a start with parallel spins.", "Band gap (vdW-DF-cx): 0.76 eV, direct, at the zone-boundary point k = (1, 0, −0.5). Spin–orbit coupling, which is left out, may narrow this gap. In our tests on 257 tellurides, pooled over methods from PBE and r²SCAN to hybrids and G₀W₀, it took 0.2 eV off the gap in the median, and up to 0.6. Here k is in the reciprocal axes of the conventional cell."]}, "run_times": {"this_calculation": ["VASP, vdW-DF-cx single point, 2 runs (12 atoms, 15 k-points, spin-polarised, light settings): 45 to 51 s each on 16 vCPUs (AMD EPYC).", "The learned potential PET-OMat, finite-difference Hessian to precondition DFT's relaxation, 5 runs (12 atoms): 8 to 11 s each on 4 vCPUs (AMD EPYC), summing to 48 s.", "VASP, vdW-DF-cx relaxation, 5 runs (12 atoms): from 78 s (15 k-points, 3 steps) to 6.5 min (15 k-points, 9 steps) on 16 vCPUs, summing to 15 min.", "VASP, vdW-DF-cx single point with band energies (12 atoms, 60 k-points, bands at 207 k-points): 5.8 min on 16 vCPUs (AMD EPYC).", "Together these used 5.9 vCPU-hours."]}}